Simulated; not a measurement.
{"reaction": "AlMe3(PMe3) → AlMe3 + PMe3", "what": "Loss of PMe3 from trimethyl(trimethylphosphine)aluminium as a neutral molecule, in the gas", "ligands": {"Me": "methyl", "PMe3": "trimethylphosphine"}, "about": "Each species is calculated as one uncharged molecule in vacuum, in its lowest form found, whatever its form in a real solid, liquid or vapour. Molecules are chosen to fill series, and some have never been made.", "series": ["Loss of PMe3 from MMe3(PMe3) as a neutral molecule, in the gas", "Loss of L from AlMe3L as a neutral molecule, in the gas", "Loss of PMe3 from Al(PMe3)Z3 as a neutral molecule, in the gas"], "method": {"program": "Our DFT code, in Gaussian basis sets, with all electrons and scalar relativity (X2C).", "structures": "Shapes, conformers and spins were searched with the learned potential OrbMol-v2. The lowest few of each spin were then relaxed in PBE0-D3(BJ), which also gave the harmonic vibrations. That used x2c-TZVPPall on C and H, and the energies' basis on other atoms.", "energies": "Single points on those structures, each with a search for lower electronic states, in x2c-TZVPPall (quadruple zeta from K on) with added diffuse functions, and with no counterpoise correction. Open shells are unrestricted, and so is a singlet where that lowers it. Each species has the spin that is lowest in ωB97M-V, which is the main method. ωB97M(2) is a double hybrid.", "CCSD(T)": "On restricted Hartree–Fock orbitals, in x2c-TZVPPall, plus MP2's change on going to x2c-QZVPPall with added diffuse functions. Hf to Hg instead have cc-pwCVTZ-PP and cc-pwCVQZ-PP, with core potentials. The valence is correlated, with any shells just under it, and the rest is frozen. It isn't extrapolated to a complete basis.", "ωB97M-V in PySCF": "A repeat in a second code, PySCF, on the same structures, in def2-TZVPPD, which has core potentials beyond Kr and otherwise no relativity.", "thermal_terms": "An ideal gas at 1 bar, of rigid rotors with PBE0-D3(BJ)'s unscaled harmonic vibrations. The entropy of modes under about 100 cm⁻¹ is damped by Grimme's formula. Only one conformer counts, so entropies and free energies of floppy molecules are rough. All the methods share these terms, and the spin–orbit shift.", "charges_and_bond_orders": "Intrinsic charges and spin populations come from our DFT code's own form of intrinsic atomic orbitals, and bond orders are Wiberg–Mayer indices in similar orbitals.", "spin_orbit_coupling": "Only degenerate radicals' first-order lowering is counted, from their PBE0 orbitals, or for a free atom from our DFT code's built-in PBE atom."}, "check_against_measurements": "On 25 measured binding enthalpies of neutral ligands (mostly CO on transition metals, and amines and ethers on group 13), ωB97M-V is off by a mean of 13 kJ/mol (12%), and misses the marks that were set beforehand. Its changes between like molecules are 52% off, and 23 of the 27 clear ones have the right sign. The other methods' mean errors are PBE0-D3(BJ) 14% (a miss), r²SCAN-D4 17% (a miss), ωB97M(2) 27% (a miss), CCSD(T) 9.9% on 18. CCSD(T)'s leaves out 2 cases with a free Cu atom or opposed spins, withheld by a rule made after this check showed that such values can be far off.", "check_of_the_search": "Of 139 random reactions that were searched again, with 2.5 times the effort and other random starts, 0 of 263 species and 2 of 32 saddles came out over 4 kJ/mol lower. The largest fall in a barrier was 41 kJ/mol (13%). The reaction enthalpies moved by a mean of 0.1 kJ/mol (0.04%). That leaves out 1 whose repeat hadn't ended.", "products_less_reactants": {"enthalpy_at_298_K_kJ_per_mol": {"ωB97M-V": 84.0, "PBE0-D3(BJ)": 97.4, "r²SCAN-D4": 93.9, "ωB97M(2)": 84.7, "CCSD(T)": 86.4, "ωB97M-V in PySCF": 84.2}, "agreement": "The 6 values agree on its sign. They span 13 kJ/mol, or 16% of ωB97M-V's.", "its_parts_kJ_per_mol": {"ωB97M-V electronic energy": 90.3, "spin–orbit shift": 0.0, "PBE0-D3(BJ) zero-point energy": -6.1, "heating to 298 K": -0.2}, "PBE0-D3(BJ)_entropy_at_298_K_J_per_mol_K": 158, "ωB97M-V_Gibbs_energy_at_1_bar_kJ_per_mol": {"298 K": 37, "500 K": 4, "700 K": -27}, "D3(BJ)_dispersion's_part_of_PBE0's_value_kJ_per_mol": 20.9}, "the_broken_bond_in_PBE0-D3(BJ)": {"ligand": "PMe3", "distances_Å": {"Al–P": 2.485}, "bond_order": 0.56, "relaxed_force_constant_N_per_m": 76, "ligand's_intrinsic_charge_e": 0.38, "ligand's_Bader_charge_e": 0.04, "electronic_energy_to_part_the_unrelaxed_fragments_kJ_per_mol": 130, "their_relaxation_afterwards_kJ_per_mol": {"the rest": -19, "the ligand": -8}}, "ceilings_on_the_rate": {"method": "A rough ceiling, as no path was searched: the equilibrium constant, times the rate at which the two products would rejoin if every collision of hard spheres 5 Å across did so, and at most kT/h. A barrier to rejoining, a change of spin or the need to line up makes the real rate lower, perhaps by powers of ten. It's the forward rate alone, in the high-pressure limit, so a small molecule at a reactor's pressure can be far slower, and a surface far faster. The rates aren't checked against measurements, and an error of 10 kJ/mol changes one 8-fold at 300 °C. The methods share their entropies, whose error can be tenfold too, and isn't in the spread.", "200 °C": {"log10_of_the_rate_per_s": {"ωB97M-V": 8.9, "PBE0-D3(BJ)": 7.4, "r²SCAN-D4": 7.8, "ωB97M(2)": 8.8, "CCSD(T)": 8.6}, "spread_across_methods_in_powers_of_ten": 1.5, "in_ωB97M-V": {"set_by": "the products' parting", "ΔH_kJ_per_mol": 81, "log10_of_the_prefactor_of_exp(−ΔH/RT)_per_s": 17.9}}, "300 °C": {"log10_of_the_rate_per_s": {"ωB97M-V": 10.4, "PBE0-D3(BJ)": 9.2, "r²SCAN-D4": 9.5, "ωB97M(2)": 10.4, "CCSD(T)": 10.2}, "spread_across_methods_in_powers_of_ten": 1.2, "in_ωB97M-V": {"set_by": "the products' parting", "ΔH_kJ_per_mol": 80, "log10_of_the_prefactor_of_exp(−ΔH/RT)_per_s": 17.7}}, "400 °C": {"log10_of_the_rate_per_s": {"ωB97M-V": 11.5, "PBE0-D3(BJ)": 10.5, "r²SCAN-D4": 10.7, "ωB97M(2)": 11.5, "CCSD(T)": 11.3}, "spread_across_methods_in_powers_of_ten": 1.0, "in_ωB97M-V": {"set_by": "the products' parting", "ΔH_kJ_per_mol": 78, "log10_of_the_prefactor_of_exp(−ΔH/RT)_per_s": 17.6}}}, "species": [{"species": "AlMe3(PMe3)", "name": "trimethyl(trimethylphosphine)aluminium", "formula": "C6H18AlP", "spin": "singlet", "starts_relaxed": {"by the learned potential": 40, "by DFT, until clearly higher": 2}, "in_PBE0-D3(BJ)": {"bonds_to_the_centre": [{"ligand": "Me", "count": 3, "distances_Å": {"Al–C": 1.984}, "bond_order": 0.79, "relaxed_force_constant_N_per_m": 203, "ligand's_intrinsic_charge_e": -0.43}, {"ligand": "PMe3", "count": 1, "distances_Å": {"Al–P": 2.485}, "bond_order": 0.56, "relaxed_force_constant_N_per_m": 76, "ligand's_intrinsic_charge_e": 0.38}], "angles_degrees": {"C–Al–C": [117], "C–Al–P": [100]}, "centre's_charge_e": {"intrinsic": 0.9, "Bader": 2.31}, "dipole_moment_D": 5.34, "highest_filled_level_eV": -6.7, "orbital_gap_eV": 6.22, "zero_point_energy_kJ_per_mol": 578.7, "entropy_at_298_K_J_per_mol_K": 513, "strongest_harmonic_infrared_bands_[cm⁻¹,km/mol]": [[708, 215], [727, 169], [1205, 91], [3016, 58], [3093, 152]], "atoms_Å": "Al 0.000 0.000 0.000; C 1.076 -1.366 -0.954; H 0.756 -2.374 -0.668; H 0.976 -1.308 -2.043; H 2.143 -1.302 -0.718; C -1.892 0.208 -0.563; H -2.347 1.133 -0.194; H -2.501 -0.613 -0.168; H -2.016 0.191 -1.651; C 0.409 0.290 1.921; H 1.480 0.406 2.119; H -0.099 1.168 2.333; H 0.078 -0.567 2.517; C 0.525 3.597 -0.067; P 0.965 2.077 -0.963; C 0.467 2.423 -2.677; C 2.782 2.117 -1.021; H -0.560 3.704 -0.055; H 0.868 3.512 0.964; H 0.971 4.480 -0.527; H 0.773 1.592 -3.314; H -0.620 2.501 -2.722; H 0.914 3.347 -3.049; H 3.175 2.003 -0.010; H 3.152 3.051 -1.449; H 3.137 1.278 -1.619"}}, {"species": "AlMe3", "name": "trimethylaluminium (TMA)", "formula": "C3H9Al", "spin": "singlet", "starts_relaxed": {"by the learned potential": 16, "by DFT, until clearly higher": 1}, "in_PBE0-D3(BJ)": {"bonds_to_the_centre": [{"ligand": "Me", "count": 3, "distances_Å": {"Al–C": 1.957}, "bond_order": 0.82, "relaxed_force_constant_N_per_m": 226, "ligand's_intrinsic_charge_e": -0.39}], "angles_degrees": {"C–Al–C": [119, 120, 121]}, "centre's_charge_e": {"intrinsic": 1.19, "Bader": 2.3}, "dipole_moment_D": 0.01, "highest_filled_level_eV": -7.54, "orbital_gap_eV": 7.11, "zero_point_energy_kJ_per_mol": 277.2, "entropy_at_298_K_J_per_mol_K": 356, "strongest_harmonic_infrared_bands_[cm⁻¹,km/mol]": [[710, 88], [755, 318], [1215, 91], [3097, 34], [3124, 45]], "atoms_Å": "Al 0.000 0.000 0.000; C -1.890 -0.506 -0.038; H -2.042 -1.444 0.507; H -2.235 -0.693 -1.060; H -2.550 0.240 0.410; C 0.627 1.535 1.042; H -0.177 2.063 1.559; H 1.144 2.259 0.404; H 1.358 1.224 1.796; C 1.309 -1.064 -0.994; H 1.976 -1.596 -0.306; H 0.851 -1.812 -1.645; H 1.955 -0.432 -1.612"}}, {"species": "PMe3", "name": "trimethylphosphine", "formula": "C3H9P", "smiles": "CP(C)C", "spin": "singlet"}], "run_times": ["search over shapes, conformers and spins, with the learned potential OrbMol-v2, 3 runs (13 to 26 atoms): 17 to 113 s each on 4 vCPUs (AMD EPYC, Intel Xeon).", "PBE0-D3(BJ) relaxations and vibrations, in our DFT code (26 atoms): 187 s on 8 vCPUs (AMD EPYC).", "single points in four functionals, with PBE0's charges and bond orders, in our DFT code (26 atoms): 149 s on 8 vCPUs (AMD EPYC).", "PBE0-D3(BJ) relaxations and vibrations, in our DFT code, 2 runs (13 atoms): 23 s each on 4 vCPUs (AMD EPYC).", "single points in four functionals, with PBE0's charges and bond orders, in our DFT code, 2 runs (13 atoms): 45 to 56 s each on 4 vCPUs (AMD EPYC).", "CCSD(T) in a triple-zeta basis, and MP2 in a quadruple-zeta one, in our DFT code (26 atoms): 393 s on 32 vCPUs (AMD EPYC).", "CCSD(T) in a triple-zeta basis, and MP2 in a quadruple-zeta one, in our DFT code, 2 runs (13 atoms): 12 to 18 s each on 16 vCPUs (AMD EPYC).", "PBE0-D3(BJ) single points of the two unrelaxed fragments, in our DFT code (13 atoms): 8 s on 8 vCPUs (AMD EPYC)."]}